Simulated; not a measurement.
{"formula": "Li6GeBr8", "space_group": "Fm-3m", "property": "band gap", "method": {"name": "HSE06, without phonons or spin–orbit coupling, but for the values that name the coupling", "program": "dft", "known_error": "In our tests on 31 oxides and halides of Zn, Cd, Ga, In, Ge, Sn or Sb, HSE06's gap was nearly always narrower than the measured one, by 0.55 eV on average."}, "values": {"band_gap_eV": 3.93, "gap_type": "indirect", "valence_top_at": "W", "conduction_bottom_at": "L", "least_direct_gap_eV": 4.21, "least_direct_gap_at": "L", "band_gap_with_spin_orbit_eV": 3.92}, "structure": {"cell": {"a": 11.068}, "sites": [["Li", "24d", 0, 0.25, 0.25], ["Ge", "4a", 0, 0, 0], ["Br", "8c", 0.25, 0.25, 0.25], ["Br", "24e", 0.2518, 0, 0]], "relaxed_in": "r²SCAN", "starting_structure": "a calculated one from the Alexandria database"}, "ground_state": {"method": "r²SCAN", "program": "dft", "energy_above_hull_meV_per_atom": 18, "band_gap_eV": 3.41, "magnetic_order": "none"}, "notes_on_the_results": {"notes": ["The gap with spin–orbit coupling is HSE06's, less the 0.01 eV that the coupling takes from the gap in r²SCAN on this structure."]}, "run_times": {"this_property": ["HSE06 single point with band energies (15 atoms, 16 k-points, bands at 2 k-points): 7 s on 16 vCPUs (AMD EPYC).", "r²SCAN+SOC single point with band energies (15 atoms, 3×3×3 k-mesh, with a search for the band edges over many further k-points): 3 s on 16 vCPUs (AMD EPYC).", "Together these used 2.7 vCPU-minutes.", "Of these, the runs added for a study of the band edges with spin–orbit coupling (methods run: r²SCAN+SOC) used 48 vCPU-seconds.", "A calculation may also rest on runs that weren't added for it."]}}